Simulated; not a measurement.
{"formula": "CaLa2Au6", "space_group": "P6/mmm", "property": "Mössbauer parameters", "of": {"nucleus": "197Au"}, "method": {"name": "r²SCAN", "program": "dft", "known_error": "Those of linear gold(I) were 11 to 38% too small, and those of square-planar gold(III) up to 1.9 mm/s off, most of all where the measured one is near zero."}, "notes": ["Spin–orbit coupling is left out, which can move the gradients at and beside Au. In our tests it moved some heavy elements' by next to nothing, and Bi's in Bi₂Se₃ by over half.", "The line was fitted to shifts from −1.47 to +2.45 mm/s, so one outside that range may be further off."], "structure": {"cell": {"a": 8.214, "c": 3.673}, "sites": [["Ca", "1a", 0, 0, 0], ["La", "2c", "1/3", "2/3", 0], ["Au", "6k", 0.3316, 0, 0.5]], "relaxed_in": "r²SCAN", "starting_structure": "a calculated one from the Alexandria database"}, "values": {"sites": {"Au": {"isomer_shift_mm_per_s": null, "quadrupole_splitting_mm_per_s": 3.49, "Vzz_1e21_V_per_m2": 32.7, "asymmetry": 0.21, "Vzz_axis": "along c"}}}, "ground_state": {"method": "r²SCAN", "program": "dft", "energy_above_hull_meV_per_atom": 13, "magnetic_order": "none"}, "notes_on_the_results": {"notes": ["The parameters are for atoms at rest. Velocities are for the γ ray of 77.3 keV. The splitting has the sign of eQVzz, for the ground level's tabulated quadrupole moment Q of +547 mb (Stone, IAEA, INDC(NDS)-0833, 2021).", "At Au the isomer shift comes out as +4.88 mm/s.", "By Löwdin's projections in the DFT code, Au's d orbitals hold 9.69 electrons, and dxy + dx²−y² − (dxz + dyz)/2 − dz² is −0.03, with z along the axis of Vzz. These counts move charge from anions to cations, so they compare only between sites with like neighbours, and to about 0.03 electron. A positive imbalance makes Vzz more positive, but uneven p orbitals, which aren't counted, often outweigh it.", "The isomer shift is against a source in Pt, from the density at the nucleus by a straight line that is fitted to the measured shifts of 12 sites. It misses those by nearly a fifth of their range, so the shift isn't given as a value."]}, "run_times": {"this_property": ["r²SCAN single point with electric field gradients (9 atoms, 2,200 k-points): 2.4 min on 4 vCPUs (Intel Xeon).", "r²SCAN single point with electric field gradients on a coarser k-mesh as a check (9 atoms, 1,088 k-points): 73 s on 4 vCPUs (Intel Xeon).", "r²SCAN single point (9 atoms, 504 k-points): 31 s on 4 vCPUs (AMD EPYC).", "Together these used 17 vCPU-minutes."]}}